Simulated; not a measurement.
{"formula": "CuInTe2", "space_group": "I-42d", "property": "an insulator's quasiparticle gap, as photoemission measures it", "method": {"name": "G₀W₀, starting from the crystal as relaxed in r²SCAN+rVV10", "program": "dft", "settings": {"start": "PBE"}, "as_run": ["G₀W₀ from PBE, by the DFT code, on the structure that r²SCAN+rVV10 relaxed in the DFT code, with the screening's full dependence on frequency and without spin–orbit coupling or phonons."], "by_quantity": ["band gap, least direct gap: G₀W₀ from PBE"], "in_general": "One step of many-body perturbation theory corrects a starting functional's band edges for screened exchange and correlation. Excitons, phonons and spin–orbit coupling, which usually lower absorption edges, are left out. Started from r²SCAN it averaged 0.1 eV above 24 simple solids' measured gaps, and started from HSE06 0.3, scattering by 0.2. Those tests extrapolated the basis, where this calculation takes the DFT code's correction for it, and their errors needn't hold where compact d or f levels form a band edge. The DFT code calculates the quasiparticle levels. Our own scripts extrapolate them in k-points, apply the DFT code's correction for the incomplete basis, interpolate the corrections onto the crystal's denser bands, and for heavy atoms may estimate spin–orbit coupling from its effect in r²SCAN.", "caveats": ["One step of GW depends on its start. From PBE it usually leaves gaps too narrow, most with shallow filled d levels, or where it more than doubles PBE's gap."]}, "notes": ["G₀W₀ from PBE, by the DFT code, on the structure that r²SCAN+rVV10 relaxed in the DFT code, with the screening's full dependence on frequency and without spin–orbit coupling or phonons."], "caution": "Some of these results are doubtful; see the notes after them.", "structure": {"cell": {"a": 6.199, "c": 12.415}, "sites": [["Cu", "4a", 0, 0, 0], ["In", "4b", 0, 0, 0.5], ["Te", "8d", 0.2156, 0.25, 0.125]], "relaxed_in": "r²SCAN+rVV10", "starting_structure": "a measured one from the Crystallography Open Database"}, "values": {"band_gap_by_G₀W₀_from_PBE_in_eV": 0.79, "least_direct_gap_by_G₀W₀_from_PBE_in_eV": 0.79, "excess_of_the_least_direct_gap_over_the_band_gap_by_G₀W₀_from_PBE_in_eV": 0}, "notes_on_the_results": {"notes": ["Band gap by G₀W₀: 0.79 eV, direct, at Γ.", "In PBE, G₀W₀'s two edge states lie 0.12 eV apart. With bare exact exchange in place of PBE's exchange and correlation they would lie 6.8 eV apart, so screening takes back 6.1 eV. The quasiparticles' weights Z are 0.70 at the top and 0.74 at the bottom.", "Convergence: 75 k-points, with the screening and the empty bands cut off at 100 eV, give an unconverged 0.54 eV between the final edge states. Extrapolating the mesh, from 32 and 75 points, changes that by +0.01 eV. The DFT code's own correction for the incomplete basis, taken from two further runs on that finer mesh, one without it and one with it and with the program's own choice of bands and screening cutoff, changes those states' separation by +0.23 eV. The numerical error is about ±0.25 eV, mostly from the basis. That error's share from the basis isn't measured for this crystal, but is taken as 40% of the correction, and at least 0.25 eV.", "So narrow a gap in PBE screens too strongly, and one step of GW from it is unreliable. The compact d levels of Cu converge very slowly with the basis in GW, so where they form a band edge, the gap rests on the DFT code's correction for that basis, and may be off by a few tenths of an eV. Spin–orbit coupling narrows r²SCAN's gap by 0.18 eV."], "on_the_method": {"caveats": ["So narrow a gap in PBE screens too strongly, and one step of GW from it is unreliable. The compact d levels of Cu converge very slowly with the basis in GW, so where they form a band edge, the gap rests on the DFT code's correction for that basis, and may be off by a few tenths of an eV.", "The numerical error is about ±0.25 eV, mostly from the basis. That error's share from the basis isn't measured for this crystal, but is taken as 40% of the correction, and at least 0.25 eV."], "uncertainty_of_the_calculation": {"band gap": "0.25 eV"}}}, "run_times": {"this_calculation": ["G₀W₀@PBE quasiparticle energies with their ground state (8 atoms, 32 k-points, 606 bands, 100 eV screening cutoff): 12 min on 4 vCPUs (AMD EPYC).", "G₀W₀@PBE quasiparticle energies with their ground state (8 atoms, 75 k-points, 606 bands, 100 eV screening cutoff): 11 min on 16 vCPUs (Intel Xeon).", "G₀W₀@PBE quasiparticle energies without the basis correction, with their ground state (8 atoms, 75 k-points, 606 bands, 100 eV screening cutoff): 94 s on 16 vCPUs (Intel Xeon).", "G₀W₀@PBE quasiparticle energies with the basis correction, with their ground state (8 atoms, 75 k-points, 374 bands, 100 eV screening cutoff): 89 s on 16 vCPUs (Intel Xeon).", "r²SCAN+rVV10 single point with band energies (8 atoms, 5×5×5 k-mesh, bands at 15 k-points): 24 s on 4 vCPUs (Intel Xeon).", "r²SCAN single point, 2 runs (8 atoms): 7 s (36 k-points) and 16 s (144 k-points) on 4 vCPUs (Intel Xeon).", "r²SCAN single point with band energies, 3 runs (8 atoms): from 11 s (75 k-points, bands at 7 k-points) to 38 s (5×5×5 k-mesh, bands at 61 k-points) on 4 vCPUs (Intel Xeon), summing to 63 s.", "r²SCAN+SOC single point with band energies (8 atoms, 75 k-points, with a search for the band edges over many further k-points): 2.5 min on 16 vCPUs (Intel Xeon).", "r²SCAN+SOC single point with band energies (8 atoms, 75 k-points, bands at 7 k-points): 65 s on 4 vCPUs (Intel Xeon).", "Together these used 5.3 vCPU-hours."]}}